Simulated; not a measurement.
{"formula": "CaSn(BO3)2", "space_group": "R-3", "property": "point defect", "of": {"defect": "Sb on Sn's site"}, "method": {"name": "HSE06 supercell at one k-point, with the atoms held where r²SCAN left them after a search in PBEsol, and corrected for its size", "program": "VASP 6.6.1, with our DFT code for the band gap and the permittivities, and pydefect 0.10.1 for the correction"}, "notes": ["Charges from +1 to −1 were calculated, in a supercell of 80 atoms whose images lie 9.7 Å apart. There, at one mean-value k-point, away from Γ, VASP relaxed ten defect structures with PBEsol, and then, with r²SCAN, the best at each charge that the defect held. A relaxation stops, often at its first step in the second functional, once it is predicted to gain under 4 meV more in the first or 8 meV in the second, and that gain is counted. One that runs out of steps may have up to 50 meV left. The size correction (after Kumagai and Oba) uses a static permittivity of 7.6 to 9.0 by axis.", "VASP then ran HSE06 on three of the defect's structures and on the perfect cell, with the atoms held. Those are the states that were stable in r²SCAN or might become so, and the hybrid hasn't tested any other charge. The valence-band top is the perfect cell's highest level, moved by r²SCAN's step from its k-point to the true top, and the gap of 5.9 eV is HSE06's by our DFT code. These values leave out spin–orbit coupling, which hardly changes the ground state's gap.", "Only the nearest neighbours are listed, so longer bonds may be left out.", "The remaining notes are on the crystal's structure and ground state.", "The gap in r²SCAN is typically 20 to 30% too narrow, by our tests."], "caution": "Some of these results are doubtful; see the notes after them.", "structure": {"cell": {"a": 4.868, "c": 16.104}, "sites": [["Ca", "3a", 0, 0, 0], ["Sn", "3b", 0, 0, 0.5], ["B", "6c", 0, 0, 0.2396], ["O", "18f", 0.0292, 0.7331, 0.2419]], "relaxed_in": "r²SCAN", "starting_structure": "a measured one from the Crystallography Open Database"}, "values": {"host_band_gap_eV": 5.88, "stable_charges": [1, -1], "transition_levels": [{"charges": "+1/-1", "above_valence_band_eV": 4.07, "below_conduction_band_eV": 1.81}]}, "ground_state": {"method": "r²SCAN", "program": "our DFT code", "energy_above_hull_meV_per_atom": 0, "magnetic_order": "none"}, "notes_on_the_results": {"notes": ["As the Fermi level rises through the gap, the defect's charge goes from +1 to −1. (+1/−1) lies 4.07 eV above the valence-band top and 1.81 eV below the conduction-band bottom. It takes more than one electron at once (negative U), and there the charge 0 lies 0.23 eV higher.", "Counting from the valence-band top, the study from r²SCAN's energies, in the same gap, has (+1/−1) at 4.05 eV.", "At a charge of +1, it has 6 O at 1.99 Å, where Sn had 6 O at 2.06 Å. At a charge of −1, it has 6 O at 2.14 to 2.42 Å, where Sn had 6 O at 2.06 Å.", "HSE06 often makes so wide a gap too narrow, by a few tenths of an eV or, in the widest, by over 2 eV, so levels may lie further from one edge or both than is given, and one just inside the true gap may be missed."], "on_the_method": {"known_error": "Twenty donors' levels were 0.13 eV from measured ones on average, but the eight deeper than 0.1 eV were 0.3 off and the worst 1.2."}}, "run_times": {"this_property": ["Our DFT code, r²SCAN single point (10 atoms, 98 k-points): 6 s on 4 vCPUs (AMD EPYC).", "Our DFT code, HSE06 single point (10 atoms, 4×4×4 k-mesh): 11 s on 16 vCPUs (AMD EPYC).", "Our DFT code, r²SCAN single point with band energies (10 atoms, 196 k-points, bands at 4 k-points): 8 s on 4 vCPUs (AMD EPYC).", "Our DFT code, r²SCAN DFPT Γ-point phonons, permittivity and Born charges with their ground state (10 atoms, 98 k-points, further k-points of its own for the field's response): 12 s on 16 vCPUs (AMD EPYC).", "pydefect, finite-size charge corrections, 11 runs: 2 to 3 s each on 4 vCPUs, summing to 30 s.", "Its runs, timed or not, include those on the perfect crystal, and the semilocal search for the defect's structures."]}}